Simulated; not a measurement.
{"property": "adsorption energy", "adsorbate": "BH3", "adsorbate_name": "borane", "adsorbate_formula": "H3B", "surface": "bare α-Al₂O₃(0001)", "series": ["Adsorption of compounds of B on bare α-Al₂O₃(0001), changing the ligands", "Adsorption of the compounds MH3 on bare α-Al₂O₃(0001), changing the central atom M", "Adsorption of BH3 on bare oxides, changing the oxide", "Adsorption of BH3 on α-Al₂O₃(0001), changing how the surface is ended"], "definition": "The energy of the slab with one adsorbate, less those of the relaxed clean slab and the free adsorbate, so that a negative one means binding. It has no zero-point, thermal or spin–orbit term.", "method": "Plane-wave PAW DFT, with a dipole correction and Gaussian smearing of 0.01 eV, extrapolated to none. r²SCAN+rVV10 relaxed the slabs at a cutoff of 570 eV with the Γ point. rev-vdW-DF2, RPBE-D3, HSE06-D3 and ωB97M-V are self-consistent single points on those structures, at 510 eV (570 for ωB97M-V). D3 is the dftd3 library's, with zero damping for RPBE and Becke–Johnson damping for HSE06. The free adsorbate is in a box, at Γ. The DFT code's cutoffs are the middle of a smooth edge, and its single points have its search for lower electronic states. The slab's runs have no spin, and that with the adsorbate was tested for a magnetic state.", "slab": "The slab was cut from the bulk crystal, with 4 Al–O₃–Al layers, of which the lowest is held. Its back is bare and relaxed. Its cell has 56 Al and 84 O, and one adsorbate on one side, which is 0.73 per nm².", "search": "The learned potential PET-MAD with D3 proposed poses from 80 starts and 48 further moves. DFT took a few steps in 2 trials, and went on to relax 1. The search was for the whole molecule, and didn't look for its reactions, whose products may lie much lower. Starts were put in contact, so a barrier may lie between the gas and a structure here.", "known_errors": "Against 25 measured energies of small molecules on bare MgO, TiO₂ and ZnO, r²SCAN+rVV10 passed our check. It missed them by 0.12 eV on average (20% of their mean), always binding too strongly, and changes between like cases by 0.08 eV (23%). The other methods' errors in the energies were 9% in rev-vdW-DF2, 17% in RPBE-D3, 24% in HSE06-D3 and 19% in ωB97M-V. None of those adsorbates had B, so this case counts as unchecked. In 76 adsorptions of molecules on silicon and, less often, its oxide and nitride, mostly weak ones, the mean differences from our values corrected to CCSD(T) were 8% (0.05 eV) for r²SCAN+rVV10, 10% for rev-vdW-DF2, 12% for ωB97M-V, 15% for RPBE-D3 and 17% for HSE06-D3. In 70 random cases, two searches that were at least as thorough as this one differed by over 0.05 eV in five (by up to 1.2 eV, or about 50%), and in a sixth only one of them found a minimum with the molecule whole. So a lower structure is missed in a few per cent or more. In 25 cases, 1.3 to 2 times the area moved the energy by 0.02 eV on average (1%), and 0.19 at most. In 27 cases on nine crystalline faces, a slab half as thick again moved it by 0.01 eV on average (1%) and 0.08 at most, but on rutile TiO₂(110) the thickness moved it by up to 0.3 eV (12%).", "notes": ["The energies count from a single molecule, but its vapour can be largely dimers or larger clusters, from which it would bind less strongly."], "adsorption_energy_eV": {"r²SCAN+rVV10": -1.96, "rev-vdW-DF2": -1.85, "RPBE-D3": -1.8, "HSE06-D3": -1.99, "ωB97M-V": -1.85}, "agreement": "The 5 functionals agree on the sign. They span 0.19 eV, or 10% of r²SCAN+rVV10's value.", "the_same_from_half_of_B2H6_eV": {"r²SCAN+rVV10": -0.89, "rev-vdW-DF2": -0.83, "RPBE-D3": -0.78, "HSE06-D3": -0.9, "ωB97M-V": -0.89}, "log10_of_the_desorption_rate_per_s": {"about": "Only an estimate, which takes the binding energy for the barrier. Its prefactor of 1e15 per second is assumed, and could be off by two or three powers of ten. Each 0.1 eV of error in the energy is about another, and r²SCAN+rVV10 mostly binds too strongly, so the true rate is probably higher, and may lie outside the range. A reaction may come first.", "150 °C": {"r²SCAN+rVV10": -8, "range_over_the_functionals": [-9, -6]}, "300 °C": {"r²SCAN+rVV10": -2, "range_over_the_functionals": [-2, -1]}}, "in_r²SCAN+rVV10": {"geometry": {"about": "A bond here is a distance within 0.4 Å of the sum of two covalent radii, or 0.3 Å with H.", "binding": "Its B is bonded to 1 O of the surface; 1 of its H is bonded to 1 Al of the surface.", "bonds_to_the_surface": {"adsorbate B (which had bonds to 3 H) to surface O (which had bonds to 3 Al)": {"ang": [1.56], "bond_index_ICOBI": [0.72]}, "adsorbate H (which had bonds to 1 B) to surface Al (which had bonds to 3 O)": {"ang": [1.72], "bond_index_ICOBI": [0.26]}}, "height_of_its_lowest_B_over_the_outermost_Al_and_O_ang": 1.61, "its_most_changed_bonds_free_and_adsorbed_ang": {"B–H": [[1.19, 1.321], [1.19, 1.197], [1.191, 1.193]]}, "angles_free_and_adsorbed_deg": {"at its bonded B": [[120.0, 120.0, 120.0], [104.1, 104.2, 118.0]]}, "largest_move_in_the_slab_but_for_H_ang": {"Al": 0.34}, "shortest_distance_to_its_periodic_images_ang": 10.55}, "parts_of_the_energy_eV": {"straining_the_slab": 0.51, "straining_the_adsorbate": 1.2, "joining_the_two_in_those_shapes": -3.67}, "rVV10's_term_within_the_whole_eV": -0.15, "bader_charges_e": {"net_on_the_adsorbate's_atoms": -0.03, "at_its_closest_bonds_before_and_after": {"adsorbate B (which had bonds to 3 H)": [1.93, 1.96], "surface O (which had bonds to 3 Al)": [-1.71, -1.71], "adsorbate H (which had bonds to 1 B)": [-0.65, -0.73], "surface Al (which had bonds to 3 O)": [2.55, 2.55]}}, "dipole_of_the_free_adsorbate_debye": 0.0, "shift_of_the_vacuum_level_on_adsorption_eV": 0.2, "vibrations": {"about": "Harmonic and unscaled. The slab is fixed but for atoms bonded to the adsorbate (unless 6.5 or more times as heavy as their partner), so some modes are partly the slab's. The zero-point change is with all of it fixed. The adsorbed list has only modes with over 12% of their kinetic energy on the adsorbate. Modes against the surface are rough, and those under 100 cm⁻¹ aren't listed.", "free_per_cm": [2690, 2689, 2552, 1195, 1195, 1156], "adsorbed_per_cm": [2625, 2547, 1827, 1634, 1194, 1068, 1049, 940, 782, 619, 492, 424, 307, 283, 178], "change_of_zero_point_energy_on_adsorption_eV": 0.17}, "structure": {"about": "In Å, from the slab's nearest atom, with z along the outward normal.", "cell_ang": [[12.576, 0.0, 0.0], [-6.288, 10.891, 0.0], [0.0, 0.0, 24.0]], "adsorbate": ["B 0.12 -0.10 1.56", "H 0.92 0.67 2.00", "H 0.12 -1.22 1.97", "H -1.04 0.39 1.96"], "nearest_atoms_of_the_slab": ["O 0.00 0.00 0.00", "Al -1.64 0.61 0.36", "O -0.93 -2.43 -0.12", "O 1.63 -2.04 -0.13", "O 2.64 0.67 -0.12", "O 0.73 2.61 -0.10", "O -1.85 2.22 -0.11", "O -2.85 -0.48 -0.12", "Al 1.14 1.11 -0.98", "Al 0.23 -1.54 -1.30", "Al 2.94 -0.99 0.05", "Al -0.67 -4.09 0.05", "Al 2.03 3.68 0.06"]}}, "orbital_levels_from_the_vacuum_eV": {"about": "A thin slab's edges differ from a thick crystal's, and may be those of either face. An empty level within 1.2 eV of the vacuum is left out.", "r²SCAN+rVV10": {"clean_slab_over_the_whole_zone": {"highest_filled": -6.63, "lowest_empty": -1.29}, "free_adsorbate": {"highest_filled": -8.79, "lowest_empty": -2.52}, "with_the_adsorbate_on_the_mesh": {"highest_filled": -6.84, "lowest_empty": -1.46, "shares_of_those_on_the_adsorbate": [0.03, 0.04]}}, "HSE06": {"clean_slab_over_the_whole_zone": {"highest_filled": -7.37}, "free_adsorbate": {"highest_filled": -9.52, "lowest_empty": -2.35}, "with_the_adsorbate_on_the_mesh": {"highest_filled": -7.57, "lowest_empty": -1.36, "shares_of_those_on_the_adsorbate": [0.03, 0.04]}}}, "runs_below": "They are those on the slab with its adsorbate, and any that ran out of memory. The references' had like inputs, and are left out with their warnings. The first steps were stopped after six on purpose, which the DFT code can call a failure.", "run_times": ["search for poses with the learned potential PET-MAD-S 1.6.0 and D3 (144 atoms): 726 s on 16 vCPUs (AMD EPYC).", "r²SCAN+rVV10 first steps from several poses in the DFT code (144 atoms): 76 s on 8 vCPUs (AMD EPYC).", "r²SCAN+rVV10 relaxation (144 atoms): 71 s on 8 vCPUs (AMD EPYC).", "r²SCAN+rVV10 forces at displaced structures, for vibrations, in the DFT code (144 atoms): 846 s on 8 vCPUs (AMD EPYC).", "r²SCAN+rVV10 single point (144 atoms): 117 s on 8 vCPUs (AMD EPYC).", "rev-vdW-DF2 and RPBE single points (144 atoms): 35 s on 8 vCPUs (AMD EPYC).", "HSE06 single point (144 atoms): 11 s on one H200.", "ωB97M-V single point (144 atoms): 15 s on one H200."]}